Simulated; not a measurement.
{"material": "amorphous SiO₂/largely crystalline HfO₂ with an oxide layer of 75% Mo and 25% Ta", "family": "dipole layers between amorphous silica and largely crystalline hafnia", "design": {"dopant": "Ta", "codopant": "Mo", "share": 75}, "added_cations_1e14_per_cm2": {"Mo": 5.44, "Ta": 1.81}, "method": "Learned potentials made this structure. NEP89 quenched the two films, and PET-MAD relaxed them, and then, with every mass set to 25 u, melted the middle of the stack at 5000 K, held it at 3200 K for 4.5 ps, cooled it to 1400 K in 9 ps and then to 100 K, and relaxed it. r²SCAN at 500 eV (PAW, Γ point, dipole correction) then relaxed it for up to 12 steps, towards 0.12 eV/Å. Atoms tagged 0 stayed where the potentials put them, and those tagged 2 moved as one body. The undoped stacks' and crystalline oxides' values were calculated beforehand in the DFT code, with the same PAW files. A threshold shift is the vacuum step of a blank, which is the same stack with a layer of HfO₂, less this stack's.", "check_against_measurements": "This method missed its check: for six elements, differences between mean shifts were 0.32 V off, where 0.25 was allowed and predicting no change gives 0.44. That supports a large change's direction, and not its size. The other quantities are unchecked. No measured shift was compared for Mo.", "limits": "There is no silicon channel, gate metal or fixed charge, and the layer was put at the interface by hand. The potentials have no explicit long-range electrostatics. PET-MAD's energies favour large dipoles more than r²SCAN's do, so it probably exaggerates differences between layers. The slab's free faces can set its gap. The melt's height is fixed by an assumed volume for each oxide, which the added thickness mostly repeats.", "note": "This is one small glass. Its step scatters from glass to glass by 0.6 to 1.2 V, depending on the layer, so only the mean of many is a prediction. A state's shares are as the DFT code divides it among the atoms, and another division would give other shares.", "zero_of_the_shifts": "The blank only adds HfO₂ to HfO₂, which should shift nothing, yet its vacuum step lies 0.26 ± 0.05 V from that of the stack with no layer, for an unknown cause. So the zero of these shifts is unsure by about that much, and those from the blank were mostly more negative than the measured ones.", "threshold_shift_of_all_cells_V": {"mean": -0.42, "standard_error": 0.08, "cells": 127, "mean_from_the_stack_with_no_layer": -0.156}, "r2SCAN": {"vacuum_step_hafnia_less_silica_eV": -1.117, "slab_gap_eV": 2.351, "highest_filled_state_shares": {"O": 0.94, "Si": 0.0, "Hf": 0.04, "Ta": 0.0, "Mo": 0.01}, "lowest_empty_state_shares": {"O": 0.39, "Si": 0.0, "Hf": 0.03, "Ta": 0.05, "Mo": 0.53}, "threshold_shift_V": 0.369, "largest_force_left_eV_per_angstrom": 0.111, "dopants": {"Mo": {"effective_coordination_number": 3.85, "oxygen_bond_angstrom": 1.77, "share_of_its_oxygens_on_Si": 0.12, "share_of_its_oxygens_on_Hf": 0.42}, "Ta": {"effective_coordination_number": 5.7, "oxygen_bond_angstrom": 1.969, "share_of_its_oxygens_on_Si": 0.08, "share_of_its_oxygens_on_Hf": 0.5}}, "Si_O_Si_bridges": 44, "oxygens_on_one_Si": 8, "O_O_bonds": 0}, "structure_from_the_learned_potentials": {"cell_angstrom": [10.5, 10.5, 30.0], "elements": "O Si Si O Si Si O O O O O O O O Si Si O Si O O Si O Si O O O O O O O O O Si Si Si Si O Si O O O O O O O O O Si Si Si O O Si O Si Si Si O O Si O Si O O O O O O O O Si O O O O Hf O Hf Hf O O Hf O O Hf O O O O O O O O O Hf O O O O Hf Hf O Hf Hf Hf O O Hf O Hf O O Hf Hf Hf O Hf O Hf Hf O Hf O O O O O O O O O O O O Hf O O Hf O O Hf Hf O O O O O O O Ta O Ta O O O O O Mo O O O Mo O O Mo O O O O O Mo Mo O O Mo", "tags": "0011110101001001111010101000011110000011100111111000010001011110000010012121122121112112222211121212122112222122222112121111111221211112222112121111111111111111111111111111111", "positions_angstrom": [[3.792, 8.636, 7.489], [7.759, 6.128, 5.756], [8.775, 2.87, 9.073], [6.099, 7.6, 13.968], [0.133, 8.595, 8.802], [4.192, 9.418, 10.784], [2.529, 9.743, 5.56], [4.113, 5.104, 9.699], [0.84, 8.974, 7.363], [1.195, 8.198, 9.971], [9.82, 1.981, 7.891], [0.315, 0.647, 5.871], [8.964, 3.476, 13.138], [5.934, 2.507, 5.465], [5.158, 8.145, 8.23], [8.172, 9.333, 12.545], [7.372, 0.262, 12.725], [3.168, 1.136, 8.901], [5.794, 2.242, 12.308], [5.305, 6.587, 7.848], [9.843, 0.367, 10.439], [7.894, 6.068, 7.367], [3.849, 5.575, 11.238], [7.062, 10.428, 5.419], [5.042, 10.128, 11.938], [6.581, 5.103, 5.307], [7.075, 1.338, 7.617], [5.059, 8.904, 5.182], [7.426, 7.683, 5.347], [5.04, 8.436, 9.806], [3.088, 8.718, 11.743], [9.12, 1.823, 10.3], [6.353, 7.104, 12.486], [0.003, 4.905, 5.894], [1.467, 10.311, 6.644], [2.9, 5.617, 5.689], [6.392, 8.9, 7.487], [5.436, 4.038, 5.773], [0.148, 4.579, 14.714], [2.383, 6.272, 11.346], [7.096, 3.02, 9.201], [0.161, 3.307, 5.741], [8.515, 2.015, 5.568], [3.826, 4.28, 12.232], [2.795, 1.01, 12.426], [0.874, 0.66, 10.87], [2.683, 2.291, 9.987], [6.173, 0.76, 11.792], [6.145, 1.712, 8.842], [7.073, 1.446, 5.999], [10.377, 5.223, 7.493], [4.625, 1.343, 8.197], [3.629, 8.592, 5.853], [9.595, 7.333, 8.855], [6.535, 8.962, 5.848], [9.963, 1.967, 6.271], [4.356, 5.309, 8.112], [1.062, 2.931, 12.257], [9.2, 5.596, 5.173], [1.893, 1.838, 11.364], [3.329, 10.325, 9.801], [1.769, 7.768, 11.423], [9.829, 9.969, 9.098], [1.372, 5.433, 5.221], [4.016, 4.548, 5.102], [2.956, 5.472, 7.314], [5.168, 4.098, 7.388], [2.117, 0.875, 7.718], [7.222, 8.262, 11.72], [3.246, 7.139, 5.281], [9.157, 5.873, 8.346], [6.321, 0.795, 10.168], [4.33, 7.379, 24.898], [3.501, 1.677, 17.384], [0.833, 10.194, 24.854], [6.01, 9.97, 20.676], [9.731, 6.529, 19.425], [0.832, 3.574, 23.364], [4.333, 8.825, 23.376], [7.492, 4.014, 16.702], [6.084, 4.989, 22.882], [2.799, 5.306, 20.804], [7.9, 3.707, 21.261], [4.521, 6.208, 20.642], [4.332, 3.573, 23.366], [7.702, 6.286, 20.978], [2.254, 1.609, 19.988], [6.084, 10.238, 22.892], [0.831, 4.939, 24.839], [7.83, 10.193, 24.853], [7.834, 4.94, 24.839], [2.582, 4.987, 22.883], [0.746, 3.905, 17.485], [1.483, 2.492, 15.268], [4.155, 2.654, 19.292], [7.83, 2.135, 24.894], [0.963, 8.321, 12.709], [7.83, 7.38, 24.897], [4.34, 3.665, 21.182], [6.081, 6.235, 24.469], [1.756, 10.061, 13.32], [4.33, 2.133, 24.897], [0.832, 8.827, 23.379], [9.49, 10.204, 20.78], [0.832, 2.906, 19.362], [2.583, 2.459, 23.081], [9.582, 7.712, 23.087], [7.832, 8.826, 23.378], [9.581, 10.239, 22.897], [6.087, 5.049, 20.731], [6.081, 7.712, 23.086], [2.581, 10.24, 22.894], [9.581, 6.234, 24.469], [9.58, 0.992, 24.478], [2.582, 6.235, 24.469], [1.653, 6.762, 20.244], [9.402, 5.167, 20.784], [0.832, 2.135, 24.893], [7.907, 7.641, 19.198], [6.081, 0.988, 24.476], [4.277, 9.082, 21.285], [0.769, 7.842, 18.877], [6.007, 6.45, 16.234], [9.9, 1.52, 19.986], [6.37, 8.892, 19.128], [6.219, 3.207, 19.486], [7.896, 8.972, 21.252], [9.581, 2.46, 23.083], [4.336, 10.191, 24.85], [10.086, 6.036, 12.366], [4.333, 4.939, 24.839], [4.645, 0.804, 19.979], [0.748, 4.011, 21.117], [0.839, 6.768, 17.073], [2.707, 10.185, 20.555], [9.583, 4.987, 22.881], [6.08, 2.46, 23.082], [7.83, 3.574, 23.364], [2.582, 7.713, 23.086], [2.678, 5.112, 15.856], [7.515, 7.898, 15.436], [2.582, 0.99, 24.476], [9.215, 1.932, 15.3], [0.832, 7.38, 24.898], [9.592, 9.053, 19.151], [3.867, 2.475, 14.588], [8.559, 6.19, 14.809], [0.834, 9.422, 21.226], [7.574, 0.931, 20.682], [0.036, 2.619, 13.897], [2.316, 10.244, 15.28], [7.994, 2.437, 19.625], [9.338, 3.807, 19.228], [9.329, 9.827, 11.543], [7.556, 10.036, 15.942], [5.019, 6.582, 11.723], [7.795, 1.567, 17.913], [6.186, 5.008, 17.219], [9.031, 4.507, 9.324], [0.241, 0.759, 13.593], [0.871, 1.103, 17.516], [7.725, 1.281, 16.082], [8.196, 7.613, 17.255], [6.356, 1.879, 15.292], [8.878, 5.331, 13.294], [8.645, 8.729, 13.936], [5.798, 4.407, 14.363], [2.198, 9.25, 18.92], [4.735, 4.046, 17.614], [6.686, 5.81, 18.818], [2.143, 1.222, 16.373], [1.056, 5.15, 16.271], [2.613, 4.04, 19.247], [7.35, 5.758, 12.392], [4.84, 3.318, 13.496]]}, "structure_after_r2SCAN": {"cell_angstrom": [10.5, 10.5, 30.0], "elements": "O Si Si O Si Si O O O O O O O O Si Si O Si O O Si O Si O O O O O O O O O Si Si Si Si O Si O O O O O O O O O Si Si Si O O Si O Si Si Si O O Si O Si O O O O O O O O Si O O O O Hf O Hf Hf O O Hf O O Hf O O O O O O O O O Hf O O O O Hf Hf O Hf Hf Hf O O Hf O Hf O O Hf Hf Hf O Hf O Hf Hf O Hf O O O O O O O O O O O O Hf O O Hf O O Hf Hf O O O O O O O Ta O Ta O O O O O Mo O O O Mo O O Mo O O O O O Mo Mo O O Mo", "tags": "0011110101001001111010101000011110000011100111111000010001011110000010012121122121112112222211121212122112222122222112121111111221211112222112121111111111111111111111111111111", "positions_angstrom": [[3.792, 8.636, 7.489], [7.759, 6.128, 5.756], [8.769, 2.868, 9.074], [6.066, 7.598, 13.86], [0.119, 8.585, 8.782], [4.164, 9.394, 10.767], [2.529, 9.743, 5.56], [4.1, 5.053, 9.688], [0.84, 8.974, 7.363], [1.179, 8.161, 9.942], [9.82, 1.981, 7.891], [0.315, 0.647, 5.871], [8.905, 3.439, 12.942], [5.934, 2.507, 5.465], [5.158, 8.145, 8.23], [8.158, 9.291, 12.458], [7.362, 0.224, 12.653], [3.173, 1.127, 8.889], [5.735, 2.209, 12.288], [5.305, 6.587, 7.848], [9.829, 0.346, 10.378], [7.894, 6.068, 7.367], [3.823, 5.504, 11.23], [7.062, 10.428, 5.419], [5.009, 10.094, 11.932], [6.581, 5.103, 5.307], [7.075, 1.338, 7.617], [5.059, 8.904, 5.182], [7.426, 7.683, 5.347], [5.035, 8.425, 9.802], [3.041, 8.682, 11.694], [9.11, 1.805, 10.284], [6.321, 7.058, 12.397], [0.003, 4.905, 5.894], [1.467, 10.311, 6.644], [2.9, 5.617, 5.689], [6.392, 8.9, 7.487], [5.436, 4.038, 5.773], [0.039, 4.575, 14.473], [2.357, 6.205, 11.328], [7.088, 3.015, 9.206], [0.161, 3.307, 5.741], [8.515, 2.015, 5.568], [3.827, 4.2, 12.231], [2.775, 0.997, 12.348], [0.874, 0.619, 10.776], [2.682, 2.291, 9.942], [6.136, 0.732, 11.768], [6.139, 1.711, 8.838], [7.073, 1.446, 5.999], [10.377, 5.223, 7.493], [4.625, 1.343, 8.197], [3.629, 8.592, 5.853], [9.572, 7.337, 8.84], [6.535, 8.962, 5.848], [9.963, 1.967, 6.271], [4.356, 5.309, 8.112], [1.013, 2.923, 12.118], [9.2, 5.596, 5.173], [1.87, 1.814, 11.287], [3.324, 10.312, 9.78], [1.732, 7.696, 11.392], [9.799, 9.957, 9.036], [1.372, 5.433, 5.221], [4.016, 4.548, 5.102], [2.956, 5.472, 7.314], [5.168, 4.098, 7.388], [2.117, 0.875, 7.718], [7.221, 8.206, 11.635], [3.246, 7.139, 5.281], [9.157, 5.873, 8.346], [6.294, 0.778, 10.15], [4.444, 7.192, 24.613], [3.671, 1.588, 17.129], [0.947, 10.007, 24.568], [6.106, 9.787, 20.389], [9.856, 6.393, 19.196], [0.946, 3.387, 23.078], [4.447, 8.638, 23.091], [7.502, 3.905, 16.304], [6.198, 4.802, 22.596], [2.902, 5.118, 20.515], [8.023, 3.508, 20.978], [4.634, 6.007, 20.329], [4.445, 3.386, 23.08], [7.817, 6.091, 20.725], [2.371, 1.445, 19.746], [6.198, 10.052, 22.606], [0.945, 4.752, 24.553], [7.944, 10.006, 24.567], [7.948, 4.753, 24.553], [2.696, 4.8, 22.597], [0.856, 3.953, 17.264], [1.361, 2.552, 15.091], [4.27, 2.477, 19.05], [7.943, 1.948, 24.609], [0.934, 8.248, 12.678], [7.943, 7.193, 24.611], [4.448, 3.484, 20.918], [6.195, 6.048, 24.183], [1.73, 10.016, 13.2], [4.444, 1.946, 24.611], [0.946, 8.64, 23.093], [9.602, 10.046, 20.498], [0.946, 2.732, 19.053], [2.697, 2.272, 22.796], [9.696, 7.526, 22.801], [7.946, 8.639, 23.092], [9.695, 10.052, 22.611], [6.195, 4.871, 20.451], [6.195, 7.525, 22.8], [2.695, 10.053, 22.608], [9.695, 6.047, 24.183], [9.694, 0.805, 24.192], [2.695, 6.048, 24.183], [1.806, 6.574, 19.902], [9.525, 4.982, 20.5], [0.946, 1.948, 24.608], [8.024, 7.49, 18.987], [6.195, 0.801, 24.19], [4.384, 8.901, 20.999], [0.876, 7.724, 18.614], [6.026, 6.449, 16.105], [9.99, 1.355, 19.688], [6.444, 8.687, 18.859], [6.315, 3.05, 19.23], [8.018, 8.784, 20.951], [9.695, 2.273, 22.797], [4.45, 10.004, 24.565], [9.983, 6.06, 12.145], [4.447, 4.752, 24.553], [4.757, 0.612, 19.68], [0.857, 3.836, 20.833], [0.901, 6.744, 16.752], [2.817, 10.012, 20.274], [9.696, 4.8, 22.595], [6.194, 2.273, 22.797], [7.944, 3.388, 23.078], [2.696, 7.526, 22.801], [2.677, 5.08, 15.458], [7.497, 7.891, 15.317], [2.696, 0.803, 24.191], [9.08, 1.799, 15.044], [0.946, 7.193, 24.612], [9.698, 8.922, 18.871], [3.689, 2.38, 14.575], [8.506, 6.189, 14.616], [0.943, 9.213, 20.927], [7.688, 0.736, 20.38], [-0.04, 2.582, 13.723], [2.371, 10.258, 15.118], [8.099, 2.272, 19.361], [9.442, 3.634, 18.933], [9.319, 9.789, 11.464], [7.318, 10.034, 15.728], [4.957, 6.558, 11.675], [7.743, 1.496, 17.614], [6.252, 4.921, 16.941], [9.023, 4.502, 9.313], [0.219, 0.723, 13.432], [1.073, 1.195, 17.302], [7.553, 1.272, 15.8], [8.318, 7.537, 17.038], [6.179, 1.893, 14.975], [8.849, 5.298, 13.131], [8.655, 8.732, 13.853], [5.604, 4.4, 14.383], [2.302, 9.118, 18.626], [4.807, 3.995, 17.384], [6.865, 5.615, 18.543], [2.295, 1.302, 16.081], [1.078, 5.12, 15.972], [2.723, 3.842, 18.972], [7.259, 5.685, 12.301], [4.768, 3.206, 13.534]]}, "run_times": ["melt and quench of 2 cells with the learned potential PET-MAD, 64 runs (175 atoms): 2,414 to 6,155 s each on 4 vCPUs (AMD EPYC, Intel Xeon).", "r²SCAN relaxation, 128 runs (175 atoms): 132 to 1,248 s each on 16 vCPUs (AMD EPYC, Intel Xeon).", "HSE06 single point, 4 runs (175 atoms): 655 to 1,782 s each on 16 vCPUs (AMD EPYC, Intel Xeon)."]}